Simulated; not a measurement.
{"formula": "Ca2Fe7O11", "space_group": "C2/m", "property": "surface energy and band edges", "of": {"face": "(1 1 -1)", "terminations": ["FeO, with Fe3O3 at 0.53 Å beneath it as cut", "CaFeO2, with O at 0.16 Å beneath it as cut"]}, "method": {"name": "r²SCAN on a slab", "program": "dft", "known_error": "Magnets with a gap are untested, and on ten faces of other crystals ionisation energies were on average 0.8 eV too low in r²SCAN and 0.4 eV off in HSE06, and up to 1.7 and 1.1 too low."}, "notes": ["The slab was started in the crystal's magnetic order, and no other was tried at the face.", "The moments are sizes, for each element's outermost atoms, however deep those lie. Each is within a sphere whose radius is about 0.4 of its atom's shortest bond, so a change in that bond at the face changes the value by that alone.", "The cut breaks 20.8 Fe–O (2.05 to 2.26 Å) and 8.3 Ca–O (2.32 to 2.38 Å) bonds per nm², for the two new faces together.", "The slab's two sides differ, so its energy and stress are their means, and any pair of numbers is in the order of the terminations.", "The slab's atoms weren't shaken in DFT, so any distortion that orders the orbitals at the face may have been missed. In our tests with a U on six faces whose ions have a choice of orbitals, shaking lowered two surface energies, by 12 and 23%.", "The slab is bare and stoichiometric. A learned potential (PET-OMat) chose its cut and starting positions, from which r²SCAN relaxed it, with its middle held. A reconstruction may have been missed.", "The remaining notes are on the crystal's structure and ground state.", "r²SCAN can choose the wrong magnetic order, or give one to a crystal that really has none.", "r²SCAN puts the magnetic metals Cr, Fe and Co too low in energy beside many of their compounds, so this crystal's energy above the hull may be too high."], "caution": "Some of these results are doubtful; see the notes after them.", "structure": {"cell": {"a": 9.741, "b": 3.08, "c": 14.153, "beta": 99.66}, "sites": [["Ca", "4i", 0.4305, 0, 0.7769], ["Fe", "2a", 0, 0, 0], ["Fe", "4i", 0.1215, 0, 0.4461], ["Fe", "4i", 0.283, 0, 0.0999], ["Fe", "4i", 0.3512, 0, 0.3544], ["O", "2d", 0, 0.5, 0.5], ["O", "4i", 0.0101, 0, 0.6699], ["O", "4i", 0.0689, 0, 0.88], ["O", "4i", 0.2453, 0, 0.5828], ["O", "4i", 0.2483, 0, 0.2276], ["O", "4i", 0.3462, 0, 0.9532]], "relaxed_in": "r²SCAN", "starting_structure": "a calculated one from the Materials Project", "slab": {"atoms": 240, "thickness_A": 17.4, "surface_cell": {"a": 10.22, "b": 14.26, "gamma": 97.7}}}, "values": {"mean_surface_energy_J_per_m2": 1.22, "ionisation_energy_eV": [4.35, 3.16], "electron_affinity_eV": [4.04, 2.85], "mean_tensile_surface_stress_averaged_over_directions_N_per_m": 0.8, "outer_atoms_move_out_from_slab_middle_A": [{"Fe": -0.38, "O": -0.13}, {"Ca": -0.14, "O": -0.05, "Fe": -0.15}], "moment_within_spheres_of_topmost_atoms_μB": [{"Fe": 3.04}, {"Fe": 3.14}], "their_moment_within_spheres_in_the_crystal_μB": [{"Fe": 3.63}, {"Fe": 3.52}]}, "ground_state": {"method": "r²SCAN", "program": "dft", "energy_above_hull_meV_per_atom": 30, "magnetic_order": "antiferromagnetic"}, "notes_on_the_results": {"notes": ["HSE06 wasn't run on this slab, and so gives no band edges, but it gives the crystal a gap of 1.05 eV.", "In r²SCAN+U (U = 2.5 eV on Fe) the crystal has a gap of 0.42 eV. Here it's relaxed and cut without the U, which our slabs keep only for closed shells, or for magnets with a clear gap. The slab's d or f electrons may still have settled in other orbitals than the crystal's, which isn't checked directly.", "Another cut of this face gives 1.25 J/m², as the mean of its two sides.", "The remaining notes are on the crystal's structure and ground state.", "In its magnetic order, a distortion shifts atoms by up to 0.02 Å, which is averaged out in the structure that is given.", "Without a U, the gap in r²SCAN of a compound with moments on an open d shell can be several times too narrow."]}, "run_times": {"this_property": ["The learned potential PET-OMat, first guess at the structure, which DFT may not use (40 atoms): 13 s on 4 vCPUs (AMD EPYC).", "The learned potential PET-OMat, screening and relaxations of candidate slabs, 6 runs: from 11 s (at most 96 atoms) to 12 min (at most 200 atoms, 12 faces) on 16 vCPUs (AMD EPYC), summing to 22 min.", "r²SCAN single point, 28 runs (spin-polarised): from 24 s (40 atoms, 12 k-points, cell with vacuum) to 23 min (120 atoms, 44 k-points, cell with vacuum) on 16 vCPUs (AMD EPYC), summing to 2.2 h.", "r²SCAN single point, 5 runs (24 k-points, spin-polarised, cell with vacuum): from 11 min (160 atoms) to 32 min (240 atoms) on 32 vCPUs, summing to 1.8 h.", "r²SCAN relaxation in a fixed cell, 13 runs (spin-polarised, cell with vacuum): from 63 s (40 atoms, 20 k-points, 6 steps) to 32 min (160 atoms, 6 k-points, 16 steps) on 16 vCPUs (AMD EPYC), summing to 1.9 h.", "r²SCAN relaxation in a fixed cell, 4 runs (spin-polarised, cell with vacuum): from 14 min (160 atoms, 12 k-points, 7 steps) to 46 min (240 atoms, 12 k-points, 10 steps) on 32 vCPUs, summing to 1.8 h.", "r²SCAN single point with band energies (240 atoms, 24 k-points, bands at 14 k-points, spin-polarised, cell with vacuum): 32 min on 32 vCPUs (AMD EPYC).", "r²SCAN single point with band energies, 7 runs (spin-polarised): from 17 s (40 atoms, 50 k-points, bands at 1 k-point) to 21 min (120 atoms, 44 k-points, bands at 22 k-points, cell with vacuum) on 16 vCPUs (AMD EPYC), summing to 50 min.", "HSE06 single point with band energies (40 atoms, 24 k-points, bands at 4 k-points, spin-polarised): 80 s on 32 vCPUs (AMD EPYC).", "HSE06 single point, 5 runs (spin-polarised, cell with vacuum): from 3.4 min (40 atoms, 12 k-points) to 27 min (80 atoms, 8 k-points) on 16 vCPUs (AMD EPYC), summing to 71 min.", "Together these used 235 vCPU-hours.", "These runs were for 7 cuts of its faces together."]}}